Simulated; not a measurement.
{"formula": "Ca2Cu2Ga3", "space_group": "C2/m", "property": "optical response and colour of a metal", "method": {"name": "r²SCAN", "program": "dft", "known_error": "In our tests on 21 metals, its reflectance near 633 nm missed the measured one by 4 percentage points in the median, but by 19 to 28 in copper, TiN and AuAl₂, and in an earlier test by 38 in VN."}, "notes": ["The spectrum is that of independent particles, without local fields or spin–orbit coupling. The free electrons' damping isn't calculated, but taken as 0.1 eV. The transitions between bands are smeared by 0.1 eV, and their lifetimes, which would smooth peaks and dips, are left out.", "A reflectance is a flat surface's at normal incidence, and the colour is that of its mirror reflection in daylight. They and ε are means over polarisations. The film is free-standing and has that mean ε, and the sunlight is AM1.5G. The sphere is far smaller than the wavelength, and a value for a range is a mean over photon energy.", "r²SCAN puts the filled d bands of Cu too high, so any transitions from them begin too low, in a true metal by some tenths of an eV.", "The lowest plasmon is taken as the first energy at which ε₁ rises through zero with an ε₂ under 2, or under 5 if that zero is sharp. The strongest peak of energy loss can lie far higher. Over 8 eV ε₁ often grazes zero, so the plasmon can be many eV wide, and another zero could have counted. Its energy hasn't been tested against measurement."], "values": {"unscreened_plasma_energy_of_free_electrons_eV": 4.64, "least_unscreened_plasma_energy_over_polarisations_eV": 3.93, "polarisation_of_plasmon_and_onset": "in the direction in which the crystal conducts best", "lowest_plasmon_eV": 12.83, "interband_onset_eV": null, "reflectance_percent": {"450 nm": 54, "550 nm": 62, "633 nm": 61, "650 nm": 61}, "permittivity_at_633_nm": {"ε1": -6.5, "ε2": 22}, "interband_ε2": {"0.5 eV": 75, "0.75 eV": 45, "1 eV": 27, "1.25 eV": 20, "1.5 eV": 21, "2 eV": 21, "3 eV": 10, "5 eV": 5.9}, "plasmonic_quality_−ε1/ε2_at_633_nm": 0.3, "colour_CIELAB": {"L*": 83, "a*": -3, "b*": 6, "C*": 7}, "sunlight_absorbed_by_an_opaque_piece_percent": 38, "daylight_through_a_10_nm_film_percent": 24, "width_of_hyperbolic_range_eV": 0.0, "absorption_of_a_small_sphere_in_water_um2_per_um3": {"400 to 700 nm": 18, "700 to 1350 nm": 5.5}, "mean_interband_ε2_from_800_to_2500_nm": 34}, "structure": {"cell": {"a": 10.617, "b": 4.094, "c": 7.146, "beta": 120.89}, "sites": [["Ca", "4i", 0.3615, 0, 0.2336], ["Cu", "4i", 0.3742, 0, 0.8], ["Ga", "2a", 0, 0, 0], ["Ga", "4i", 0.1433, 0, 0.4407]], "relaxed_in": "r²SCAN", "starting_structure": "a calculated one from the Alexandria database"}, "ground_state": {"method": "r²SCAN", "program": "dft", "energy_above_hull_meV_per_atom": 61, "magnetic_order": "none"}, "notes_on_the_results": {"notes": ["The free electrons' plasma energy is 4.64 eV (5.2 along b, 4.7 at 59° from a and 3.9 at 28° from c). The plasmon is given for light polarised in the direction in which the crystal conducts best. With the transitions between bands, the lowest plasmon lies at 12.83 eV, where that polarisation's ε₁ rises through zero and ε₂, with the free electrons' part, is 0.41.", "For light polarised in the direction in which the crystal conducts best, the ε₂ of the transitions between bands is already over 1 at 0.3 eV, the lowest energy that is looked at, so no onset is given. A clear window, in which it stays under 1 just above the plasmon, is looked for only where the plasmon lies under 5 eV.", "At 633 nm, depending on the polarisation, the reflectance runs from 60 to 63%, a contrast of 3 points.", "The absorption of a small sphere of it in water has no strong, clear peak between 0.5 and 5 eV, but rises to 92 μm² per μm³ by 5 eV. The sphere's plasmon needs ε₁ near −3.5 and a small ε₂.", "From 3.68 eV to 4.45 eV, ε₁ is negative for one polarisation and positive for another, and that is the widest of several such stretches. But to count as hyperbolic it has to be larger in size than ε₂ in both, and no such range is 0.05 eV wide. Within that stretch it comes nearest at 3.96 eV, where ε is −4.6 + 6.0i at 54° from c and 0.27 + 7.8i at 23° from a."]}, "run_times": {"this_property": ["r²SCAN single point with independent-particle optics (7 atoms, 450 k-points, 100 bands, k·p interpolation between the k-points): 2.4 min on 4 vCPUs (AMD EPYC)."]}}